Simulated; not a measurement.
{"formula": "NaYGeO4", "space_group": "Pnma", "property": "Seebeck coefficient against doping and temperature", "of": {"carriers": "electrons"}, "method": {"name": "Boltzmann equation at a constant relaxation time, on HSE06's bands with spin–orbit coupling, as our own script fitted them to its levels and r²SCAN's", "program": "The DFT code and BoltzTraP2 26.3.1", "known_error": "In our only tests with gaps over 1 eV in r²SCAN, on three oxides and TiCoSb, whose gaps reach 2.2 eV, it fell short of all 14 measured coefficients, typically by a third. Our checks add no k-points between the lines that a note describes, so a value can occasionally be off by several times what they show, above all where many bands cross near an edge, as in a supercell."}, "notes": ["Each mass is that of one parabolic band with as many electrons and the same conductivity or Seebeck coefficient.", "The values without an axis are for grains of all orientations side by side.", "While one sign of carrier conducts, the coefficient depends on how the relaxation time changes with energy, and not on its length. The second set of values has scattering in proportion to the density of states, which in doped crystals missed measurements by more, nearly always falling short, and sometimes had the wrong sign.", "The highest power factor is sought among the dopings of 10¹⁷ to 10²¹ per cm³ that give the coefficient the carriers' own sign, and leave the Fermi level within 0.5 eV of the gap.", "Doping only moves the Fermi level in the static crystal's bands, which is crude at 10²¹ per cm³. Phonon drag and polarons are left out, and whether the crystal can be so doped or so heated isn't calculated.", "The remaining notes are on the crystal's structure and ground state.", "The gap in r²SCAN is typically 20 to 30% too narrow, by our tests."], "structure": {"cell": {"a": 11.407, "b": 6.445, "c": 5.262}, "sites": [["Na", "4a", 0, 0, 0], ["Y", "4c", 0.2226, 0.25, 0.4979], ["Ge", "4c", 0.4037, 0.25, 0.0569], ["O", "4c", 0.0461, 0.25, 0.3226], ["O", "4c", 0.3906, 0.25, 0.7297], ["O", "8d", 0.1726, 0.5423, 0.7098]], "relaxed_in": "r²SCAN", "starting_structure": "a calculated one from the Materials Project"}, "values": {"net_doping_per_cm3": [1e+18, 1e+19, 1e+20, 1e+21], "seebeck_coefficient_microvolt_per_K": {"300 K": [-390, -201, -62, null], "600 K": [-481, -286, -115, null], "900 K": [-534, -338, -156, null]}, "seebeck_coefficient_with_scattering_by_density_of_states_microvolt_per_K": {"300 K": [-346, -161, -40, null], "600 K": [-433, -240, -79, null], "900 K": [-485, -289, -113, null]}, "seebeck_coefficient_by_axis_microvolt_per_K": {"a": {"300 K": [null, null, -62, null], "600 K": [-480, -285, -114, null], "900 K": [-533, -337, -155, null]}, "b": {"300 K": [-390, -201, -63, null], "600 K": [-481, -286, -116, null], "900 K": [-535, -339, -157, null]}, "c": {"300 K": [-390, -201, -62, null], "600 K": [-480, -285, -115, null], "900 K": [-534, -337, -155, null]}}, "conductivity_over_relaxation_time_1e18_per_ohm_m_s": {"300 K": [0.062, 0.61, 5.9, null], "600 K": [0.06, 0.6, 5.8, null], "900 K": [0.058, 0.58, 5.6, null]}, "conductivity_over_relaxation_time_by_axis_1e18_per_ohm_m_s": {"a": {"300 K": [null, null, 6.1, null], "600 K": [0.062, 0.62, 6.0, null], "900 K": [0.06, 0.6, 5.8, null]}, "b": {"300 K": [0.06, 0.59, 5.7, null], "600 K": [0.058, 0.58, 5.6, null], "900 K": [0.057, 0.57, 5.5, null]}, "c": {"300 K": [0.061, 0.61, 5.8, null], "600 K": [0.059, 0.59, 5.7, null], "900 K": [0.058, 0.58, 5.6, null]}}, "fermi_level_above_the_conduction_band_bottom_eV": {"300 K": [-0.05, 0.02, 0.17, null], "600 K": [-0.16, -0.03, 0.15, null], "900 K": [-0.29, -0.1, 0.13, null]}, "conductivity_mass_in_electron_masses": {"300 K": [0.46, 0.46, 0.48, null], "600 K": [0.47, 0.47, 0.49, null], "900 K": [0.48, 0.48, 0.5, null]}, "seebeck_mass_in_electron_masses": {"300 K": [0.45, 0.45, 0.46, null], "600 K": [0.45, 0.45, 0.46, null], "900 K": [0.46, 0.46, 0.46, null]}, "highest_power_factor_over_relaxation_time_1e10_W_per_m_K2_s": {"300 K": 2.8, "600 K": 7.7, "900 K": 14}, "doping_at_that_power_factor_per_cm3": {"300 K": 3e+19, "600 K": 8e+19, "900 K": 1e+20}, "seebeck_coefficient_at_that_power_factor_microvolt_per_K": {"300 K": -132, "600 K": -132, "900 K": -135}, "gap_of_these_bands_eV": 5.54}, "ground_state": {"method": "r²SCAN", "program": "dft", "energy_above_hull_meV_per_atom": 0, "magnetic_order": "none"}, "notes_on_the_results": {"notes": ["The bands are r²SCAN's, corrected by a fit to HSE06's own levels at 38 k-points. Near the edges the fit misses a point that is left out of it by about 2 meV, on average.", "The bands have a gap of 5.54 eV, against a gap of 4.42 eV in r²SCAN with spin–orbit coupling.", "Within 0.3 eV of their bottom, the conduction bands have minima at Γ (one valley).", "The sums count the calculated bands' states within 1.2 eV of the band edges, with BoltzTraP2's limit on the Fermi function's argument (fd._FD_XMAX) set to 60. For the second set, our script finds the mean squared velocity at each energy in bins of 0.005 meV, on up to eight randomly shifted k-meshes.", "BoltzTraP2 interpolated the bands from 247 k-points that symmetry leaves distinct, and misses further points near the edges by about 1 meV. The crystal's lattice planes lie up to 11.4 Å apart, so each k-point near a band edge was put on a line of 12 across the zone, at right angles to those planes. As a check, the sums were repeated with lines of half as many, and with a Fourier series that is smoother from one line to the next, each time with other random shifts. That changes the given tables of Seebeck coefficients and conductivities by 5% or less, with a coefficient's size taken as at least 86 μV/K and at most 500. Any that it changes by over 5%, or doesn't give, is null, as is an axis's coefficient wherever its conductivity is. So is any mass or power factor that rests on one, or itself changes by over 10%, or whose best doping isn't settled.", "A Seebeck coefficient is also null where the Fermi level would lie over 0.5 eV beyond the gap, which wasn't calculated."]}, "run_times": {"this_property": ["r²SCAN+SOC single point with band energies, 5 runs (28 atoms, 24 k-points): from 14 s (bands at 8 k-points) to 59 s (bands at 45 k-points) on 16 vCPUs (Intel Xeon), summing to 3.4 min.", "Gaussian-process model of a hybrid's correction to the bands, 3 runs: 1 to 2 s each on 4 vCPUs (Intel Xeon), summing to 5 s.", "HSE06+SOC single point with band energies, 5 runs (28 atoms, 18 k-points, bands at 6 k-points, light settings): 1.9 to 3.4 min each on 32 vCPUs (Intel Xeon), summing to 13 min.", "r²SCAN+SOC single point with band energies, 3 runs (28 atoms, 24 k-points): from 1.9 min (bands at 51 k-points) to 2.5 min (bands at 50 k-points) on 16 vCPUs (Intel Xeon), summing to 6.2 min.", "BoltzTraP2, band interpolation and Boltzmann transport, 3 runs (28 atoms, 23 bands): from 26 s (168 irreducible k-points) to 28 s (247 irreducible k-points) on 4 vCPUs (AMD EPYC), summing to 82 s.", "BoltzTraP2, band interpolation and search for valleys (28 atoms, 23 bands, 101 irreducible k-points): 2 s on 4 vCPUs (AMD EPYC).", "Together these used 9.6 vCPU-hours."]}}